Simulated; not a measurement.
{"formula": "TiCu9", "space_group": "C2/m", "property": "relaxed structure and formation energy", "method": {"name": "r²SCAN", "program": "dft", "known_error": "On alloys and other crystals with few anions or none in our tests, it missed measured formation enthalpies by 0.05 eV per atom and volumes by 1.5% on average. Its competing phases and elements may have used any of our builds. Put on one zero, their energies agreed within 0.13 meV per atom in nine of ten, but about one magnetic run in fifty ended in another state."}, "notes": ["A learned potential took the relaxation's first steps, and DFT finished it. No distortion of lower symmetry was looked for, except any that an order of spins or orbitals brings, so the crystal may be unstable against one.", "The hull is built from a list of measured and predicted phases of these elements, in the same method. Most of those were relaxed by a learned potential and then loosely by DFT, which in a few left the potential's cell as it was.", "In our tests the cohesive energies of 22 transition metals missed by 0.4 eV per atom on average, and a compound carries its elements' errors in proportion.", "The states at the Fermi level are averaged over about 0.1 eV.", "A label such as Cu1 counts that element's sites, in the structure's order.", "The formation energy is relative to ω-Ti (lower in r²SCAN than its usual form) and fcc Cu.", "Our list of phases has no other structure of this formula, so none was compared."], "structure": {"cell": {"a": 8.095, "b": 3.599, "c": 8.182, "beta": 90.68}, "sites": [["Ti", "2a", 0, 0, 0], ["Cu", "2d", 0, 0.5, 0.5], ["Cu", "4i", 0.0982, 0, 0.3071], ["Cu", "4i", 0.2027, 0, 0.5992], ["Cu", "4i", 0.3, 0, 0.8963], ["Cu", "4i", 0.3977, 0, 0.2075]], "relaxed_in": "r²SCAN", "before_relaxation": {"source": "a guess, made by putting other elements into a known structure and scaling its cell", "space_group": "C2/m", "cell": {"a": 8.208, "b": 3.619, "c": 8.333, "beta": 92.06}, "sites": [["Ti", "2a", 0, 0, 0], ["Cu", "2d", 0, 0.5, 0.5], ["Cu", "4i", 0.1001, 0, 0.2973], ["Cu", "4i", 0.2017, 0, 0.5987], ["Cu", "4i", 0.2972, 0, 0.9031], ["Cu", "4i", 0.4083, 0, 0.1977]]}}, "values": {"formation_energy_eV_per_atom": -0.021, "energy_above_hull_meV_per_atom": 24, "cohesive_energy_eV_per_atom": 3.99, "band_gap_eV": 0.0, "states_at_fermi_level_per_eV_per_atom": 0.43, "unenhanced_sommerfeld_coefficient_mJ_per_K2_per_mol_of_atoms": 1.02, "density_g_per_cm3": 8.63, "volume_Å3_per_atom": 11.92, "magnetic_order": "none", "dimensions_of_bonding": 3, "is_polar": false, "nearest_neighbours_Å": {"Cu–Cu": 2.52, "Ti–Cu": 2.56}, "neighbours": {"Ti": "12 Cu at 2.56 to 2.63 Å [cuboctahedron]", "Cu1": "12 Cu at 2.52 to 2.56 Å [cuboctahedron]", "Cu2": "11 Cu at 2.53 to 2.59 Å and 1 Ti at 2.63 Å [cuboctahedron]", "Cu3": "12 Cu at 2.53 to 2.56 Å [cuboctahedron]", "Cu4": "9 Cu at 2.55 to 2.66 Å and 3 Ti (2 at 2.56 and 1 at 2.58 Å) [cuboctahedron]", "Cu5": "10 Cu at 2.52 to 2.66 Å and 2 Ti at 2.62 Å [cuboctahedron]"}, "shortest_distances_of_other_pairs_Å": {"Ti–Ti": 3.6}, "lowest_mixture_of_other_formulas": [{"formula": "TiCu4", "space_group": "Pnma", "share_of_atoms": 0.5, "formation_energy_eV_per_atom": -0.091, "structure_is_from": "the Materials Project"}, {"formula": "Cu", "share_of_atoms": 0.5}], "energy_above_that_mixture_meV_per_atom": 24}, "notes_on_the_results": {"notes": ["No lower state came from starting with parallel or opposed spins."]}, "run_times": {"relaxation_and_ground_state": ["The learned potential PET-MAD, first guess at the structure, which DFT may not use (10 atoms): 13 s on 4 vCPUs (Intel Xeon).", "r²SCAN single point, 6 runs (10 atoms): from 13 s (300 k-points, light settings) to 20 s (80 k-points, spin-polarised) on 4 vCPUs, summing to 1.7 min.", "r²SCAN single point, 9 runs: from 10 s (10 atoms, 300 k-points, spin-polarised, light settings) to 48 s (20 atoms, 150 k-points, spin-polarised, light settings) on 16 vCPUs, summing to 3.0 min.", "r²SCAN relaxation, 2 runs (10 atoms): 15 s (320 k-points, 6 steps) and 27 s (800 k-points, 5 steps) on 16 vCPUs (AMD EPYC).", "r²SCAN single point with band energies (10 atoms, 384 k-points, bands at 482 k-points): 22 s on 16 vCPUs (AMD EPYC).", "Together these used 73 vCPU-minutes."]}}